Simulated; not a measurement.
{"formula": "Dy2O3", "space_group": "P-3m1", "property": "point defect", "of": {"defect": "N on O's site", "site": ["O", "1a", 0, 0, 0]}, "method": {"name": "HSE06 supercell at one k-point, with the atoms held where r²SCAN left them after a search in PBEsol, and corrected for its size, with a higher spin's energy counted from its closed shell's by a second code", "program": "VASP 6.6.1, with our DFT code for the band gap and the permittivities, our DFT code for the energy of a higher spin against its closed shell, and pydefect 0.10.1 for the correction", "known_error": "Only two deep acceptors' levels were checked, which were 0.06 and 0.13 eV deeper than measured. None of those checks against measurement had a state whose energy was counted from its closed shell's by a second code, as one is here."}, "notes": ["The remaining notes are on the crystal's structure and ground state.", "Dy is calculated as trivalent, with its 4f electrons held in the core, so their moment and levels are left out. Its PAW file is pslibrary's, regenerated with an added f projector that was set by agreement with VASP.", "The gap in r²SCAN is usually too narrow, but the 4f levels that are left out, above all Pr's and Tb's, can really lie inside a wide gap, and make the real one narrower still."], "caution": "Some of these results are doubtful; see the notes after them.", "structure": {"cell": {"a": 3.656, "c": 5.808}, "sites": [["Dy", "2d", "1/3", "2/3", 0.2491], ["O", "1a", 0, 0, 0], ["O", "2d", "1/3", "2/3", 0.6459]], "relaxed_in": "r²SCAN", "starting_structure": "a calculated one from the Open Quantum Materials Database"}, "values": {"host_band_gap_eV": 5.75, "stable_charges": null, "transition_levels": [{"charges": "+3/+2", "above_valence_band_eV": null, "below_conduction_band_eV": null}, {"charges": "+2/0", "above_valence_band_eV": null, "below_conduction_band_eV": null}, {"charges": "0/-1", "above_valence_band_eV": 2.06, "below_conduction_band_eV": 3.69}]}, "ground_state": {"method": "r²SCAN", "program": "our DFT code", "energy_above_hull_meV_per_atom": 44, "magnetic_order_without_4f_moments": "none"}, "notes_on_the_results": {"notes": ["Charges from +3 to −1 were calculated, in a supercell of 70 atoms whose images lie 9.7 Å apart. There, at one mean-value k-point, away from Γ, VASP relaxed 18 defect structures with PBEsol, and then, with r²SCAN, the best at each charge that the defect held. A relaxation stops, often at its first step in the second functional, once it is predicted to gain under 4 meV more in the first or 8 meV in the second, and that gain is counted. One that runs out of steps may have up to 50 meV left. The size correction (after Kumagai and Oba) uses a static permittivity of 18.4 to 18.8 by axis. Of two sites it is on the one that is lowest at a charge of −1, by 0.40 eV in PBEsol. Its other charges were started only there, and on another site its levels may differ.", "VASP then ran HSE06 on five of the defect's structures and on the perfect cell, with the atoms held. Those are the states that were stable in r²SCAN or might become so, and the hybrid hasn't tested any other charge. The valence-band top is the perfect cell's highest level, moved by r²SCAN's step from its k-point to the true top, and the gap of 5.7 eV is HSE06's by our DFT code. The 4f electrons of Dy are held in the core, so any band edge, level or trapping that they would bring is left out.", "The study in r²SCAN has these doubts. The closed shell at a charge of +1 came out unstable beside a stable open one, from whose structure it wasn't started. So a lower form or spin of it may have been missed, and its energy and levels aren't settled. The hybrid ran only on its structures, so a level beside a charge of +1 isn't settled here either.", "The level (+2/0) isn't settled, and came out 1.69 eV above the valence-band top and 4.06 eV below the conduction-band bottom. It takes more than one electron at once, but there the charge +1 lies 0.08 eV higher, so near that a negative U isn't shown. (0/−1) lies 2.06 eV above the valence-band top and 3.69 eV below the conduction-band bottom.", "At a charge of −1, it has 6 Dy at 2.51 Å and 6 O at 3.00 Å, where O had 6 Dy at 2.56 Å and 6 O at 2.95 Å. At a charge of 0, with one unpaired electron and 78% of the atoms' spin on one N, it has 6 Dy at 2.58 Å and 6 O at 2.94 Å, where O had 6 Dy at 2.56 Å and 6 O at 2.95 Å. At a charge of +2, with one unpaired electron and 62% of the atoms' spin on one N, it has 6 O at 1.39 to 2.93 Å and 3 Dy at 2.48 to 2.57 Å, where O had 6 Dy at 2.56 Å and 6 O at 2.95 Å (of which 3 Dy are now 2.76 to 2.79 Å away), and one O atom has moved 1.8 Å towards the defect's site. At a charge of +3, with two unpaired electrons and 80% of the atoms' spin on one N and one O, it has 6 O at 1.28 to 2.90 Å and 3 Dy at 2.50 to 2.57 Å, where O had 6 Dy at 2.56 Å and 6 O at 2.95 Å (of which 3 Dy are now 2.84 to 2.94 Å away), and lies 0.3 Å off the site, and one O atom has moved 1.9 Å towards the defect's site.", "Where a closed shell's last filled and first empty orbitals lay close in energy and were at least partly localised, our DFT code relaxed it in r²SCAN both without spin and as a triplet. For the charge of +3, where they lay 0.05 eV apart, the triplet was then relaxed in VASP too, and there it lies 0.89 eV lower than the closed shell, and so takes its place. Our DFT code then ran HSE06 on both spins, each held at its own structure in r²SCAN. The higher spin's energy is VASP's for the closed shell plus our DFT code's difference, and its atoms' spins are our DFT code's, by Hirshfeld's partition. In HSE06 the triplet at +3 is 0.91 eV lower than the closed shell, and takes its place. No state with opposed spins and no net moment was sought.", "At a charge of +3, HSE06 leaves a force of 1.5 eV/Å, net of any in the perfect cell, on an atom, so that state might gain up to some tenths of an eV by relaxing.", "Each charge's spin was chosen in PBEsol, unless a triplet was run as above, and at a k-point that splits degenerate levels, so a higher one may be the true one. Only the nearest neighbours are listed, so longer bonds may be left out.", "HSE06 often makes so wide a gap too narrow, by a few tenths of an eV or, in the widest, by over 2 eV, so levels may lie further from one edge or both than is given, and one just inside the true gap may be missed.", "With two or more holes, this defect may have a lower structure than the search found, since the atoms around it can then bond or move in more ways than were tried. So the values that this is likeliest to change aren't given, and the others are for the structures that were found.", "The remaining notes are on the crystal's structure and ground state.", "The crystal lies 44 meV per atom above another structure of this formula, one from the Materials Project in space group Ia-3."]}, "run_times": {"this_property": ["Our DFT code, r²SCAN single point (5 atoms, 196 k-points): 5 s on 4 vCPUs (AMD EPYC).", "Our DFT code, HSE06 single point with band energies (5 atoms, 100 k-points, bands at 3 k-points): 19 s on 16 vCPUs (AMD EPYC).", "Our DFT code, r²SCAN single point with band energies (5 atoms, 320 k-points, bands at 4 k-points): 5 s on 4 vCPUs (AMD EPYC).", "Our DFT code, r²SCAN DFPT Γ-point phonons, permittivity and Born charges with their ground state (5 atoms, 196 k-points, 256-point k-mesh for the field's response in a reduced basis, 864-point k-mesh for the sum of the electric susceptibility): 90 s on 4 vCPUs (AMD EPYC).", "pydefect, finite-size charge corrections, 26 runs: 2 to 3 s each on 4 vCPUs, summing to 68 s.", "Our DFT code, r²SCAN relaxation of a supercell's atoms, to compare its spins, 2 runs (70 atoms, 1 k-point, 4 steps): 64 s and 2.0 min (spin-polarised) on 4 vCPUs (Intel Xeon).", "Our DFT code, HSE06 single point of a supercell, to compare its spins, 2 runs (70 atoms, 1 k-point): 2.2 min and 32 min (spin-polarised) on 4 vCPUs (Intel Xeon).", "Its runs, timed or not, include those on the perfect crystal, and the semilocal search for the defect's structures."]}}